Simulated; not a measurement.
{"formula": "GdScO3", "space_group": "R-3c", "property": "magnetic ordering temperature, exchange couplings and magnons", "method": {"name": "r²SCAN fit to collinear orders' energies, with a classical Monte Carlo", "program": "The DFT code and UppASD 6.0.2", "known_error": "Our tests had too few crystals with such spins to give its error."}, "notes": ["The couplings are from the energies of collinear orders, with the relaxed crystal held. 12 runs were made, in cells of up to 20 atoms. The k-meshes have 32 to 64 points.", "The magnons are from linear spin-wave theory without anisotropy.", "The Curie–Weiss temperature is much rougher than an ordering temperature, and can have the wrong sign where couplings compete.", "A coupling's neighbours are the number of such pairs that an atom of its first site has, on average.", "With the same couplings, quantum spins S would have mean-field and Curie–Weiss temperatures (S + 1)/S times as large as these classical ones.", "The model leaves out the spins' dipolar energy, which matters where they order at a few kelvin.", "The remaining notes are on the crystal's structure and ground state.", "The gap in r²SCAN is typically 20 to 30% too narrow, by our tests.", "r²SCAN can choose the wrong magnetic order, or give one to a crystal that really has none."], "structure": {"cell": {"a": 5.67, "c": 13.604}, "sites": [["Gd", "6a", 0, 0, 0.25], ["Sc", "6b", 0, 0, 0], ["O", "18e", 0.3932, 0, 0.25]], "relaxed_in": "r²SCAN", "starting_structure": "a calculated one from the Open Quantum Materials Database"}, "values": {"neel_temperature_K": 5.3, "mean_field_temperature_K": 6.9, "curie_weiss_temperature_K": -4.6, "model_keeps_the_order": true, "magnon_bandwidth_meV": 0.55, "fastest_magnon_speed_km_per_s": 0.19, "slowest_magnon_speed_km_per_s": 0.15, "mean_spins_with_what_they_induce_μB": {"Gd": 7.0}, "chief_couplings": [{"pair": "Gd–Gd", "distance_Å": 3.98, "neighbours": 6, "spins": "opposed", "J_meV": -0.25}, {"pair": "Gd–Gd", "distance_Å": 5.59, "neighbours": 6, "spins": "parallel", "J_meV": 0.0}, {"pair": "Gd–Gd", "distance_Å": 5.67, "neighbours": 6, "spins": "parallel", "J_meV": 0.05}, {"pair": "Gd–Gd", "distance_Å": 6.8, "neighbours": 2, "spins": "opposed", "J_meV": 0.0}]}, "measured": ["Measured on GdScO3 (Pnma): Curie-Weiss temperature -6 K (approximate, Curie-Weiss fit 1.2-80 K, magnetic susceptibility).", "Measured on GdScO3 (Pnma): Néel temperature 2.6 K (by magnetisation and heat capacity, on a single crystal)."], "ground_state": {"method": "r²SCAN", "program": "dft", "energy_above_hull_meV_per_atom": 76, "magnetic_order": "antiferromagnetic"}, "notes_on_the_results": {"notes": ["They are fitted to E = −Σ J e·e over pairs of unit vectors, so a positive J favours parallel spins. There are 5 couplings, out to 8.0 Å, which take in those of longer bonds. Of the couplings, 1 is too small to tell from none, and taken as none. The fit has no separate term for one bond within that reach, at 6.93 Å, so its coupling is either missing or taken in by others. The fit misses the energies by 0.00 meV per spin, where those energies span 1.5 meV per spin.", "All of one atom's couplings add up to: Gd +1.80 meV. In such a sum each counts as positive where it favours this order. In the model, parallel spins lie 1.5 meV per spin above this order, with the structure held.", "In the model this order is stable against every small turn, so no spiral, canting or other order lies lower.", "The remaining notes are on the crystal's structure and ground state.", "The crystal lies 76 meV per atom above another structure of this formula, a measured one (COD 1539552) in space group Pnma."]}, "run_times": {"this_property": ["r²SCAN single point, 11 runs (spin-polarised): from 9 s (10 atoms, 4×4×4 k-mesh) to 39 s (20 atoms, 36 k-points) on 4 vCPUs (AMD EPYC), summing to 3.6 min.", "r²SCAN single point (20 atoms, 32 k-points, spin-polarised): 9 s on 16 vCPUs (AMD EPYC).", "UppASD, classical Heisenberg Monte Carlo temperature scan with the model's ground state and spin waves (2 spins and 20 couplings per cell, supercells of some thousands of spins): 30 s on 16 vCPUs (AMD EPYC).", "Together these used 25 vCPU-minutes."]}}